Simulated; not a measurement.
{"formula": "Sc6CoBi2", "space_group": "P-62m", "property": "optical response and colour of a metal", "method": {"name": "r²SCAN", "program": "dft", "known_error": "In our tests on 21 metals, its reflectance near 633 nm missed the measured one by 4 percentage points in the median, but by 19 to 28 in copper, TiN and AuAl₂, and in an earlier test by 38 in VN."}, "notes": ["The spectrum is that of independent particles, without local fields or spin–orbit coupling. The free electrons' damping isn't calculated, but taken as 0.1 eV. The transitions between bands are smeared by 0.1 eV, and their lifetimes, which would smooth peaks and dips, are left out.", "A reflectance is a flat surface's at normal incidence, and the colour is that of its mirror reflection in daylight. They and ε are means over polarisations. The film is free-standing and has that mean ε, and the sunlight is AM1.5G. The sphere is far smaller than the wavelength, and a value for a range is a mean over photon energy.", "These are the figures of the magnetic order that is given, and can change much with that order. The plasma energy and colour can be far off if the moments are false.", "The lowest plasmon is taken as the first energy at which ε₁ rises through zero with an ε₂ under 2, or under 5 if that zero is sharp. The strongest peak of energy loss can lie far higher. Over 8 eV ε₁ often grazes zero, so the plasmon can be many eV wide, and another zero could have counted. Its energy hasn't been tested against measurement.", "The remaining notes are on the crystal's structure and ground state.", "r²SCAN puts the magnetic metals Cr, Fe and Co too low in energy beside many of their compounds, so one that has been made can seem unstable, most of all where that element is among its competing phases.", "r²SCAN can give a metal moments that are too large, or that the real one lacks, and can choose the wrong order."], "structure": {"cell": {"a": 7.773, "c": 3.924}, "sites": [["Sc", "3f", 0.3861, 0, 0], ["Sc", "3g", 0.7692, 0, 0.5], ["Co", "1a", 0, 0, 0], ["Bi", "2d", "1/3", "2/3", 0.5]], "relaxed_in": "r²SCAN", "starting_structure": "a calculated one, made by putting other elements into a structure from the Materials Project or the Crystallography Open Database and relaxing it with the learned potential PET-OMat"}, "values": {"unscreened_plasma_energy_of_free_electrons_eV": 1.9, "least_unscreened_plasma_energy_over_polarisations_eV": 1.45, "polarisation_of_plasmon_and_onset": "along c", "lowest_plasmon_eV": 14.19, "interband_onset_eV": null, "reflectance_percent": {"450 nm": 43, "550 nm": 43, "633 nm": 47, "650 nm": 47}, "permittivity_at_633_nm": {"ε1": 4.1, "ε2": 16}, "interband_ε2": {"0.5 eV": 35, "0.75 eV": 28, "1 eV": 25, "1.25 eV": 22, "1.5 eV": 20, "2 eV": 16, "3 eV": 13, "5 eV": 9.3}, "colour_CIELAB": {"L*": 72, "a*": 3, "b*": 1, "C*": 3}, "sunlight_absorbed_by_an_opaque_piece_percent": 52, "daylight_through_a_10_nm_film_percent": 32, "width_of_hyperbolic_range_eV": 0.0, "absorption_of_a_small_sphere_in_water_um2_per_um3": {"400 to 700 nm": 15, "700 to 1350 nm": 5.7}, "mean_interband_ε2_from_800_to_2500_nm": 25}, "ground_state": {"method": "r²SCAN", "program": "dft", "energy_above_hull_meV_per_atom": 8, "magnetic_order": "ferromagnetic"}, "notes_on_the_results": {"notes": ["The free electrons' plasma energy is 1.90 eV (1.4 across c and 2.6 along c). The plasmon is given for light polarised along c, where the crystal conducts best. That polarisation's ε₁ first rises through zero at 0.44 eV, but with an ε₂ of 35 that is too damped to count as a plasmon. The lowest zero that is sharp, or has little loss, is the plasmon at 14.19 eV.", "For light polarised along c, the ε₂ of the transitions between bands is already over 1 at 0.3 eV, the lowest energy that is looked at, so no onset is given. A clear window, in which it stays under 1 just above the plasmon, is looked for only where the plasmon lies under 5 eV.", "At 633 nm, depending on the polarisation, it reflects 48% across c and 45% along c, a contrast of 3 points.", "The absorption of a small sphere of it in water has no strong, clear peak between 0.5 and 5 eV, but rises to 55 μm² per μm³ by 5 eV. The sphere's plasmon needs ε₁ near −3.5 and a small ε₂.", "From 0.3 eV, the lowest energy that is looked at, to 0.44 eV, ε₁ is negative for one polarisation and positive for another. But to count as hyperbolic it has to be larger in size than ε₂ in both, and no such range is 0.05 eV wide. Within that stretch it comes nearest at 0.31 eV, where ε is 25 + 48i across c and −26 + 48i along c."]}, "run_times": {"this_property": ["r²SCAN single point with independent-particle optics (9 atoms, 637 k-points, 93 empty bands, k·p interpolation between the k-points, spin-polarised): 12 min on 16 vCPUs (AMD EPYC)."]}}